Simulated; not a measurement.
{"formula": "CoSO4·H2O", "space_group": "C2/c", "property": "refractive index and optical absorption", "method": {"name": "r²SCAN+U by independent particles, moved to HSE06's gap, without excitons, local fields, phonons or spin–orbit coupling", "program": "dft", "known_error": "We have no test on magnets, and in our tests on 54 other crystals with direct gaps over 1.2 eV, it missed the refractive index measured below the gap by 3% on average."}, "notes": ["In a magnet one shift for all transitions is crude, and those within an ion's own shell, which colour many such crystals, are missing.", "The onsets share the error of HSE06's gap. In our tests on 44 magnetic insulators of 3d metals, HSE06 missed the measured gap, mostly an edge of absorption, by 0.7 eV on average, and was usually too wide.", "The remaining notes are on the crystal's structure and ground state.", "In our tests on oxides, the gap in r²SCAN with a U missed measured ones by 0.5 eV on average, and was about as often too wide as too narrow.", "r²SCAN+U can choose the wrong magnetic order, or give one to a crystal that really has none."], "structure": {"cell": {"a": 6.897, "b": 7.704, "c": 7.446, "beta": 116.34}, "sites": [["Co", "4c", 0.25, 0.25, 0], ["H", "8f", 0.0856, 0.0388, 0.7045], ["S", "4e", 0, 0.408, 0.25], ["O", "4e", 0, 0.8866, 0.25], ["O", "8f", 0.0172, 0.2987, 0.0959], ["O", "8f", 0.1962, 0.4798, 0.8428]], "relaxed_in": "r²SCAN+U (U = 2.3 eV on Co)", "starting_structure": "a measured one from the Crystallography Open Database"}, "values": {"refractive_index_at_long_wavelengths": 1.65, "electronic_permittivity": 2.72, "refractive_index_at_589_nm": 1.66, "refractive_index_at_589_nm_by_polarisation": {"at 48° from c": 1.63, "along b": 1.66, "at 22° from a": 1.7}, "birefringence_at_long_wavelengths": 0.063, "birefringence_at_589_nm": 0.066, "abbe_number": 63, "onset_of_direct_absorption_at_1_per_μm_eV": 5.07, "onset_above_band_gap_eV": 0.17, "onset_of_direct_absorption_at_10_per_μm_eV": 5.71, "direct_absorption_at_589_nm_per_μm": 0, "efficiency_of_an_ideal_solar_cell_0.5_μm_thick_by_direct_absorption_percent": 0.0}, "measured": ["Measured: refractive index 1.639 (at 589 nm, single value).", "Measured: refractive index 1.639."], "ground_state": {"method": "r²SCAN+U", "program": "dft", "energy_above_hull_meV_per_atom": 0, "magnetic_order": "antiferromagnetic"}, "notes_on_the_results": {"notes": ["Every transition is moved up by 1.21 eV, which makes the least direct gap 4.90 eV, as in HSE06. That is also its band gap.", "The transition across r²SCAN+U's least direct gap is forbidden or nearly so: its Kane energy 2|p|²/m is under 0.01 eV. No transition at that point up to 3.0 eV higher has a mean Kane energy of 1 eV.", "Some polarisation reaches 1 per μm at 5.04 eV, and at 5.28 eV all of them do, a spread of 0.24 eV. The first polarisation lies at 11° from a and the last at 44° from c, 84° apart. In between, the strongest absorption falls back to 1.7 per μm, at 5.15 eV.", "Up to 12 eV, the mean ε₂, smoothed, has peaks of 0.57 at 5.8 eV, 0.95 at 7.3 eV and 3.4 at 11.1 eV."]}, "run_times": {"this_property": ["HSE06 single point with band energies (36 atoms, 20 k-points, bands at 6 k-points, spin-polarised): 57 s on 16 vCPUs (AMD EPYC).", "r²SCAN+U single point with independent-particle optics, 2 runs (36 atoms, 120 k-points, spin-polarised): 43 s (1 k-point for the optics, 75 empty bands) and 22 min (107 empty bands) on 16 vCPUs (AMD EPYC).", "Together these used 6.4 vCPU-hours."]}}